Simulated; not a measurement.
{"material": "amorphous Al₅₃B₂₆Na₁₂Si₉ oxide", "nominal_atomic_percent": {"Al": 21.86, "B": 10.72, "Na": 4.95, "O": 58.76, "Si": 3.71}, "how_its_cells_were_made": "The learned potential PET-MAD-S 1.6 cooled 6 melts of about 100 atoms (starting temperature 3400 to 4000 K) at 92 to 110 K/ps, with its pressure corrected to DFT's, to 45% of their starting temperature, and then to 300 K in a few ps. VASP, in r²SCAN+rVV10 without spin, then relaxed each glass's atoms and volume at 0 K. Springs kept the hot anions from pairing. So fast a quench leaves more disorder than a real glass has, and the composition may really crystallise or unmix.", "cell": "Number 1 of 6. One cell's values scatter about the glass's.", "atoms_in_the_cell": {"Al": 22, "B": 11, "Na": 5, "O": 60, "Si": 4}, "structure": {"method": "A learned potential's quench, last relaxed in r²SCAN+rVV10 by our DFT code.", "cubic_cell_side_angstrom": 10.619, "positions_angstrom": {"Al": [[0.01, 7.34, 1.43], [6.49, 8.2, 8.22], [7.83, 0.28, 7.89], [0.34, 9.62, 3.78], [2.44, 0.11, 2.12], [4.85, 7.22, 5.44], [1.31, 7.49, 9.1], [9.38, 7.3, 8.93], [7.0, 6.03, 6.58], [0.41, 4.77, 9.0], [4.77, 10.52, 7.12], [2.81, 5.55, 7.1], [1.74, 7.14, 4.97], [6.55, 2.93, 6.66], [5.88, 4.57, 3.84], [8.04, 10.48, 2.97], [8.06, 3.1, 2.24], [5.27, 7.01, 0.32], [0.29, 2.24, 3.56], [8.75, 0.81, 5.42], [3.13, 5.65, 2.28], [10.22, 9.0, 6.55]], "B": [[0.81, 0.85, 6.05], [1.26, 3.94, 1.04], [9.47, 6.82, 5.38], [2.7, 7.89, 1.38], [1.46, 4.83, 4.62], [0.92, 1.7, 0.79], [3.9, 8.86, 9.19], [5.33, 5.67, 8.78], [7.01, 8.01, 2.33], [6.51, 2.01, 3.89], [4.65, 2.47, 8.04]], "Na": [[7.26, 9.57, 0.15], [9.77, 3.97, 6.17], [7.72, 4.31, 9.26], [1.92, 0.32, 9.25], [4.59, 3.52, 0.77]], "O": [[8.41, 2.93, 0.52], [2.5, 4.28, 1.4], [9.36, 5.8, 4.47], [2.91, 3.87, 6.54], [3.16, 6.99, 6.05], [6.6, 6.2, 8.42], [3.38, 2.46, 8.62], [9.53, 5.58, 8.68], [7.63, 7.3, 3.34], [2.14, 5.78, 3.8], [1.12, 5.52, 5.79], [5.18, 5.46, 10.15], [4.56, 8.09, 3.97], [10.39, 8.69, 2.43], [1.03, 0.59, 3.17], [7.54, 4.36, 6.65], [1.69, 5.9, 8.47], [5.15, 8.27, 9.57], [6.33, 10.01, 7.8], [7.51, 4.7, 2.92], [10.59, 7.5, 10.29], [4.38, 5.62, 7.87], [1.73, 6.93, 1.58], [4.01, 9.83, 5.76], [2.17, 1.18, 0.74], [3.74, 0.02, 3.25], [3.84, 10.04, 8.54], [0.77, 10.12, 5.82], [1.83, 1.33, 6.83], [6.05, 7.72, 6.6], [2.78, 8.22, 9.52], [2.53, 9.2, 1.31], [8.96, 10.15, 6.78], [0.13, 8.19, 7.97], [9.28, 10.23, 4.18], [3.91, 7.17, 1.4], [7.79, 1.66, 6.73], [0.8, 3.31, 8.1], [10.56, 1.3, 10.55], [5.74, 3.2, 8.36], [5.83, 5.74, 5.15], [9.54, 6.03, 1.84], [1.12, 3.61, 4.25], [6.46, 2.36, 2.58], [10.44, 1.64, 5.5], [8.22, 0.83, 9.47], [8.61, 6.99, 6.38], [6.71, 7.38, 1.15], [9.19, 2.51, 3.4], [6.88, 9.34, 2.43], [8.04, 8.37, 8.99], [8.54, 0.5, 1.43], [0.68, 2.75, 1.7], [4.93, 1.65, 6.94], [2.06, 8.74, 4.15], [7.18, 0.87, 4.27], [10.53, 7.76, 5.24], [6.08, 2.98, 4.8], [0.54, 4.4, 0.04], [4.66, 4.9, 2.72]], "Si": [[2.19, 2.8, 7.47], [8.92, 1.42, 0.17], [3.65, 9.39, 4.26], [8.54, 5.98, 3.06]]}}, "density": {"method": "The volume that VASP's r²SCAN+rVV10 gave after the learned potential's quench.", "known_error": "It was 4% from the measured density (root mean square) in 45 oxide glasses and dense films.", "g_per_cm3": 2.63}, "thermal_conductivity": {"method": "Calculated by the harmonic theory of Allen and Feldman, in r²SCAN+rVV10 without spin, by our plane-wave PAW DFT code. That relaxed the cell's atoms again at its volume, to 0.003 eV/Å, and found its force constants by perturbation theory, at 500 eV and Γ. They were interpolated to 4×4×4 wavevectors, with the long-ranged forces of the Born charges. A mode's diffusivity sums its couplings to the others by the heat flux, and we gave that sum's delta function a Gaussian's standard deviation of 1.5 meV, which is four spacings of the lower half of the modes. The modes have Bose–Einstein statistics, and the structure is frozen at every temperature. Anharmonicity, the long free paths of sound waves, any electrons' heat and a film's interfaces are left out.", "known_error": "It usually reads low, and it failed its check on films. For about 55 bulk oxide glasses at room temperature, it gave a median 0.8 of the measured value, and 0.65 to 1.1 for eight in ten. About a quarter of those were measured as diffusivities, which we multiplied by our own heat capacities. For 19 oxide and nitride films the median was 0.8 too, but that range was 0.5 to 1.6, and it predicted the changes between one laboratory's films no better than assuming none. In–Zn and In–Ga–Zn oxides read 0.45 to 0.75, and no oxide of Hf or Zr could be checked. Other temperatures are nearly unchecked, and the cold values can be much lower still, as Si₃N₄'s was at 100 K.", "at_300_k_w_per_m_k": 0.982, "along_x_y_and_z_at_300_k_w_per_m_k": [0.987, 0.997, 0.961], "by_temperature_w_per_m_k": {"100 K": 0.453, "150 K": 0.657, "200 K": 0.802, "250 K": 0.906, "300 K": 0.982, "400 K": 1.08, "500 K": 1.14, "600 K": 1.17}}, "dielectric_response": {"method": "Perturbation theory in r²SCAN+rVV10 by our DFT code, on a shifted 2×2×2 mesh, with the ions' part from the harmonic modes at Γ. One soft mode can dominate that part in a cell.", "known_error": "These weren't themselves checked against measurements. In 356 oxide cells both constants were a median 2% above those of a method in VASP, whose static constant erred by about 25% against measured oxides. That one was 1.6 to 1.8 times too high for five of nine films with much La or Zr, and only 0.4 to 0.6 of the four highest measured constants, those of Nb₂O₅, SrTa₂O₆, LaLuO₃ and a bismuth borate.", "electronic_dielectric_constant": 2.48, "static_dielectric_constant": 6.54, "mean_born_charges_e": {"Al": 2.71, "B": 2.11, "Na": 1.13, "O": -1.68, "Si": 3.05}}, "run_times": ["r²SCAN+rVV10 relaxation, perturbation theory with a field and Allen–Feldman sums in our DFT code (102 atoms): 359 s on 16 vCPUs (AMD EPYC)."]}